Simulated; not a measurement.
{"formula": "MnCoNiSb", "space_group": "F-43m", "property": "relaxed structure and formation energy", "method": {"name": "r²SCAN", "program": "dft", "known_error": "On magnetic metals in our tests, it missed measured formation enthalpies by 0.08 eV per atom and volumes by 2% on average. Its competing phases and elements may have used any of our builds. Put on one zero, their energies agreed within 0.13 meV per atom in nine of ten, but about one magnetic run in fifty ended in another state."}, "notes": ["A learned potential took the relaxation's first steps, and DFT finished it. No distortion of lower symmetry was looked for, except any that an order of spins or orbitals brings, so the crystal may be unstable against one.", "The values with spin–orbit coupling rest on a further run, with no atom moved and the spins started along c. All the others leave it out.", "The hull is built from a list of measured and predicted phases of these elements, in the same method. Most of those were relaxed by a learned potential and then loosely by DFT, which in a few left the potential's cell as it was.", "In our tests the cohesive energies of 22 transition metals missed by 0.4 eV per atom on average, and a compound carries its elements' errors in proportion.", "The states at the Fermi level are averaged over about 0.1 eV.", "Our list of phases has no other structure of this formula, so none was compared.", "r²SCAN puts the magnetic metals Cr, Fe and Co too low in energy beside many of their compounds, so one that has been made can seem unstable, most of all where that element is among its competing phases. In our tests, the formation energies of CoSb, Co₂P, Zr₂Co, HfCo₂, FeGe, FeSi and Cr₃Si lay about 0.1 to 0.2 eV per atom above measured ones, but those of Pt's alloys with Cr or Fe (CrPt₃, FePt, FePt₃ and Fe₃Pt) lay about as far below.", "r²SCAN can give a metal moments that are too large, or that the real one lacks, and can choose the wrong order."], "values": {"formation_energy_eV_per_atom": -0.114, "energy_above_hull_meV_per_atom": 171, "cohesive_energy_eV_per_atom": 3.9, "band_gap_eV": 0.0, "states_at_fermi_level_per_eV_per_atom": 0.58, "unenhanced_sommerfeld_coefficient_mJ_per_K2_per_mol_of_atoms": 1.36, "density_g_per_cm3": 8.79, "volume_Å3_per_atom": 13.9, "magnetic_order": "ferromagnetic", "kind_of_order_is_decided_in_this_method": true, "net_moment_μB_per_formula_unit": 6.04, "formation_energy_with_spin_orbit_eV_per_atom": -0.11, "band_gap_with_spin_orbit_eV": 0.0, "states_at_fermi_level_with_spin_orbit_per_eV_per_atom": 0.59, "dimensions_of_bonding": 3, "is_polar": false, "nearest_neighbours_Å": {"Co–Sb": 2.62, "Mn–Co": 2.62, "Mn–Ni": 2.62}, "neighbours": {"Mn": "4 Co at 2.62 Å, 4 Ni at 2.62 Å and 6 Sb at 3.03 Å", "Co": "4 Sb at 2.62 Å, 4 Mn at 2.62 Å and 6 Ni at 3.03 Å", "Ni": "4 Mn at 2.62 Å, 4 Sb at 2.62 Å and 6 Co at 3.03 Å", "Sb": "4 Co at 2.62 Å, 4 Ni at 2.62 Å and 6 Mn at 3.03 Å"}, "lowest_mixture_of_other_formulas": [{"formula": "MnNiSb", "space_group": "F-43m", "share_of_atoms": 0.75, "formation_energy_eV_per_atom": -0.38, "structure_is_from": "the Materials Project"}, {"formula": "Co", "share_of_atoms": 0.25}], "energy_above_that_mixture_meV_per_atom": 171}, "structure": {"cell": {"a": 6.058}, "sites": [["Mn", "4a", 0, 0, 0], ["Co", "4c", 0.25, 0.25, 0.25], ["Ni", "4d", 0.75, 0.75, 0.75], ["Sb", "4b", 0.5, 0.5, 0.5]], "relaxed_in": "r²SCAN", "before_relaxation": {"source": "a calculated one from the Open Quantum Materials Database", "space_group": "F-43m", "cell": {"a": 6}, "sites": [["Mn", "4a", 0, 0, 0], ["Co", "4c", 0.25, 0.25, 0.25], ["Ni", "4d", 0.75, 0.75, 0.75], ["Sb", "4b", 0.5, 0.5, 0.5]]}}, "notes_on_the_results": {"notes": ["The formation energy is relative to antiferromagnetic δ-Mn (lower in r²SCAN than its usual form), ferromagnetic fcc Co (lower in r²SCAN than its usual form), ferromagnetic fcc Ni and rhombohedral Sb."]}, "run_times": {"relaxation_and_ground_state": ["The learned potential PET-OMat, first guess at the structure, which DFT may not use (4 atoms): 7 s on 4 vCPUs (AMD EPYC).", "r²SCAN single point, 12 runs (spin-polarised): from 6 s (4 atoms, 8×8×8 k-mesh, light settings) to 78 s (16 atoms, 128 k-points, light settings) on 4 vCPUs (Intel Xeon), summing to 6.0 min.", "r²SCAN single point (16 atoms, 384 k-points, spin-polarised): 52 s on 16 vCPUs (Intel Xeon).", "r²SCAN relaxation (4 atoms, 9×9×9 k-mesh, spin-polarised, 6 steps): 23 s on 4 vCPUs (Intel Xeon).", "r²SCAN relaxation, 4 runs (spin-polarised): from 16 s (4 atoms, 16×16×16 k-mesh, 2 steps) to 96 s (16 atoms, 180 k-points, 8 steps) on 16 vCPUs (Intel Xeon), summing to 3.0 min.", "r²SCAN single point with band energies (4 atoms, 16×16×16 k-mesh, bands at 132 k-points, spin-polarised): 45 s on 4 vCPUs (Intel Xeon).", "r²SCAN single point with density of states (4 atoms, 14×14×14 k-mesh, spin-polarised): 33 s on 4 vCPUs (Intel Xeon).", "r²SCAN+SOC single point with density of states (4 atoms, 14×14×14 k-mesh): 71 s on 16 vCPUs (Intel Xeon).", "Together these used 1.9 vCPU-hours."]}}